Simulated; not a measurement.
{"formula": "K3MnRe2O9", "space_group": "P-3m1", "property": "band gap", "method": {"name": "HSE06, without phonons or spin–orbit coupling", "program": "dft", "known_error": "In our tests HSE06 and r²SCAN disagreed on which magnets are half-metals, as on Co₂MnSi and Co₂FeSi, and we have no test of one spin's gap against measurement."}, "notes": ["HSE06 exaggerates a metal's splitting of the spins, and can make a half-metal of one that really has no such gap, or no moments.", "The calculation keeps the crystal's symmetry, so it could miss a gap that needs orbitals or charges to order, or atoms to pair.", "Spin–orbit coupling, which is left out, can open a gap in a partly filled 4d or 5d shell.", "An atomic sphere holds only a third to three quarters of a 4d or 5d ion's spin.", "The remaining notes are on the crystal's structure and ground state.", "r²SCAN+U can choose the wrong magnetic order, or give one to a crystal that really has none."], "caution": "The crystal's structure or ground state is in some doubt; see the notes after the results.", "structure": {"cell": {"a": 5.6, "c": 6.927}, "sites": [["K", "1a", 0, 0, 0], ["K", "2d", "1/3", "2/3", 0.3353], ["Mn", "1b", 0, 0, 0.5], ["Re", "2d", "1/3", "2/3", 0.8297], ["O", "3e", 0.5, 0, 0], ["O", "6i", 0.1762, 0.8238, 0.6869]], "relaxed_in": "r²SCAN+U (U = 1.7 eV on Mn)", "starting_structure": "a calculated one from the Alexandria database"}, "values": {"band_gap_eV": 0.0, "gap_of_one_spin_eV": 2.11, "sizes_of_the_largest_moments_within_atomic_spheres_μB": {"Mn": 4.19, "Re": 0.17}}, "ground_state": {"method": "r²SCAN+U", "program": "dft", "energy_above_hull_meV_per_atom": 36, "band_gap_eV": 0.0, "band_gap_with_spin_orbit_eV": 0.0, "magnetic_order": "ferromagnetic"}, "notes_on_the_results": {"notes": ["It is a half-metal in HSE06: the majority spin has a gap of 2.11 eV, with the Fermi level about 1.7 eV above the gap's lower edge.", "In r²SCAN+U it is a half-metal too.", "The remaining notes are on the crystal's structure and ground state.", "The Mn ions lie on a symmetry axis and, by a rough count from the net moment, may have their d level partly filled. Uniform strains that split it led to no clearly lower state, but no run started from a Jahn–Teller distortion that alternates from ion to ion. So r²SCAN+U could have missed a gap that needs such a distortion, or an order of the orbitals or charges.", "The ground state's Fermi level lies about 0.8 eV above a gap of about 0.4 eV, with 1 electron between them for every 15 atoms.", "The crystal comes out as a metal with its U, which suits insulators: a U favours moments, and an order of charges or orbitals that would open a gap can be missed."]}, "run_times": {"this_property": ["HSE06 single point with band energies, 2 runs (15 atoms, 100 k-points, bands at 5 k-points, spin-polarised): 3.0 to 3.7 min each on 16 vCPUs (Intel Xeon).", "PBEsol+U single point, 4 runs (15 atoms, 18 k-points, spin-polarised): 9 to 16 s each on 4 vCPUs (Intel Xeon), summing to 48 s.", "PBEsol+U search for the lowest filling of the orbitals (15 atoms, 18 k-points, spin-polarised, light settings): 57 s on 4 vCPUs (Intel Xeon).", "Together these used 1.9 vCPU-hours."]}}